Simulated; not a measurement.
{"formula": "NaNO2", "space_group": "Imm2", "property": "the optical frequencies, with the atoms that move in each", "method": {"name": "lattice dynamics at Γ, starting from the crystal as relaxed in PBEsol", "program": "our DFT code", "run_in": "PBEsol", "as_run": ["Our DFT code calculated the vibrations at Γ by perturbation theory in PBEsol, for the relaxed crystal."], "in_general": "The harmonic frequencies at the zone centre of the primitive cell are calculated in the ground state's own method and magnetic order, for a metal or an insulator. They leave out the longitudinal shift, anharmonicity and the rest of the zone, so they can't show that a crystal is stable. Against 15 or more crystals' measurements, r²SCAN's and HSE06's highest frequency was typically 2 or 3% off, more if soft. Our DFT code gives the force constants, or VASP the forces on displaced atoms, from which our own scripts take them. The scripts impose the crystal's symmetry and the acoustic sum rule, and find the modes."}, "notes": ["Our DFT code calculated the vibrations at Γ by perturbation theory in PBEsol, for the relaxed crystal."], "values": {"lowest_optical_vibration_at_Γ_in_cm⁻¹": 125, "highest_vibration_at_Γ_without_the_longitudinal_shift_in_cm⁻¹": 1341}, "structure": {"cell": {"a": 3.562, "b": 5.412, "c": 5.527}, "sites": [["Na", "2a", 0, 0, 0], ["N", "2a", 0, 0, 0.4619], ["O", "4d", 0, 0.1955, 0.5852]], "relaxed_in": "PBEsol", "starting_structure": "a measured one from the Crystallography Open Database"}, "notes_on_the_results": {"notes": ["Optical vibrations at Γ in cm⁻¹, each with the element that has the largest share of its kinetic energy: 125 (100% O), 146 (64% Na), 154 (62% O), 188 (55% O), 205 (67% Na), 254 (56% N), 822 (82% O), 1237 (64% N), 1341 (52% N). In a polar crystal these are the transverse frequencies.", "Each element's frequency in cm⁻¹, if one of its atoms moved in every primitive cell, all in step, with the other atoms held, as a root mean square over sites and directions: Na 148, N 834 and O 585. That leaves out the forces between an atom and its own copies, the nearest 3.6 Å away, so an atom that moved alone could be far faster. The root mean square of all the frequencies at Γ, with the three acoustic ones as zero, is 592 cm⁻¹."]}, "run_times": {"this_calculation": ["Our DFT code, PBEsol DFPT Γ-point phonons with their ground state (4 atoms, 288 k-points): 10 s on 4 vCPUs (AMD EPYC)."]}}